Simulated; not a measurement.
{"formula": "Ti6MnRu5", "space_group": "Immm", "property": "optical response and colour of a metal", "method": {"name": "r²SCAN", "program": "dft", "known_error": "In our tests on 21 metals, its reflectance near 633 nm missed the measured one by 4 percentage points in the median, but by 19 to 28 in copper, TiN and AuAl₂, and in an earlier test by 38 in VN."}, "notes": ["The spectrum is that of independent particles, without local fields or spin–orbit coupling. The free electrons' damping isn't calculated, but taken as 0.1 eV. The transitions between bands are smeared by 0.1 eV, and their lifetimes, which would smooth peaks and dips, are left out.", "A reflectance is a flat surface's at normal incidence, and the colour is that of its mirror reflection in daylight. They and ε are means over polarisations. The film is free-standing and has that mean ε, and the sunlight is AM1.5G. The sphere is far smaller than the wavelength, and a value for a range is a mean over photon energy.", "The lowest plasmon is taken as the first energy at which ε₁ rises through zero with an ε₂ under 2, or under 5 if that zero is sharp. The strongest peak of energy loss can lie far higher. Over 8 eV ε₁ often grazes zero, so the plasmon can be many eV wide, and another zero could have counted. Its energy hasn't been tested against measurement."], "values": {"unscreened_plasma_energy_of_free_electrons_eV": 4.58, "least_unscreened_plasma_energy_over_polarisations_eV": 4.47, "polarisation_of_plasmon_and_onset": "none, as they are those of the mean ε", "lowest_plasmon_eV": 10.74, "interband_onset_eV": null, "reflectance_percent": {"450 nm": 61, "550 nm": 63, "633 nm": 59, "650 nm": 58}, "permittivity_at_633_nm": {"ε1": 29, "ε2": 37}, "interband_ε2": {"0.5 eV": 17, "0.75 eV": 11, "1 eV": 6.1, "1.25 eV": 11, "1.5 eV": 22, "2 eV": 39, "3 eV": 28, "5 eV": 13}, "colour_CIELAB": {"L*": 83, "a*": -3, "b*": 1, "C*": 3}, "sunlight_absorbed_by_an_opaque_piece_percent": 43, "daylight_through_a_10_nm_film_percent": 8, "width_of_hyperbolic_range_eV": 0.0, "absorption_of_a_small_sphere_in_water_um2_per_um3": {"400 to 700 nm": 6.6, "700 to 1350 nm": 2.6}, "mean_interband_ε2_from_800_to_2500_nm": 12}, "structure": {"cell": {"a": 4.315, "b": 6.1, "c": 12.936}, "sites": [["Ti", "4g", 0, 0.2445, 0], ["Ti", "8l", 0, 0.253, 0.3359], ["Mn", "2b", 0, 0.5, 0.5], ["Ru", "2c", 0.5, 0.5, 0], ["Ru", "4i", 0, 0, 0.1665], ["Ru", "4j", 0.5, 0, 0.3332]], "relaxed_in": "r²SCAN", "starting_structure": "a calculated one from the Alexandria database"}, "ground_state": {"method": "r²SCAN", "program": "dft", "energy_above_hull_meV_per_atom": 0, "magnetic_order": "none"}, "notes_on_the_results": {"notes": ["The free electrons' plasma energy is 4.58 eV (4.6 along a, 4.6 along b and 4.5 along c). The mean ε₁ first rises through zero at 0.90 eV, but with an ε₂ of 10 that is too damped to count as a plasmon. The lowest zero that is sharp, or has little loss, is the plasmon at 10.74 eV.", "Up to 8 eV, the mean ε₂ of the transitions between bands has a local peak of 46 at 2.2 eV. It is already over 1 at 0.3 eV, the lowest energy that is looked at, so no onset is given. A clear window, in which it stays under 1 just above the plasmon, is looked for only where the plasmon lies under 5 eV.", "Between 0.5 and 5 eV, a small sphere of it in water absorbs with its most prominent peak at 0.88 eV, where its cross-section for each volume is 8.5 μm² per μm³ and ε is −1.4 + 11i for the polarisation that absorbs most. By 5 eV that cross-section has risen further, to 31. The sphere's plasmon needs ε₁ near −3.5 and a small ε₂.", "From 2.48 eV to 2.85 eV, ε₁ is negative for one polarisation and positive for another, and that is the widest of several such stretches. But to count as hyperbolic it has to be larger in size than ε₂ in both, and no such range is 0.05 eV wide. Within that stretch it comes nearest at 2.65 eV, where ε is −0.02 + 32i along a, −1.3 + 35i along b and 1.2 + 35i along c."]}, "run_times": {"this_property": ["r²SCAN single point with independent-particle optics (12 atoms, 360 k-points, 180-point k-mesh for the optics, 197 bands, k·p interpolation between the k-points): 4.1 min on 4 vCPUs (AMD EPYC)."]}}